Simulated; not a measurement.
{"material": "amorphous SiO₂/largely crystalline HfO₂ with an oxide layer of 75% Lu and 25% W", "family": "dipole layers between amorphous silica and largely crystalline hafnia", "design": {"dopant": "W", "codopant": "Lu", "share": 75}, "added_cations_1e14_per_cm2": {"Lu": 5.44, "W": 1.81}, "method": "Learned potentials made this structure. NEP89 quenched the two films, and PET-MAD relaxed them, and then, with every mass set to 25 u, melted the middle of the stack at 5000 K, held it at 3200 K for 4.5 ps, cooled it to 1400 K in 9 ps and then to 100 K, and relaxed it. r²SCAN at 500 eV (PAW, Γ point, dipole correction) then relaxed it for up to 12 steps, towards 0.12 eV/Å. Atoms tagged 0 stayed where the potentials put them, and those tagged 2 moved as one body. The undoped stacks' and crystalline oxides' values were calculated beforehand in the DFT code, with the same PAW files. A threshold shift is the vacuum step of a blank, which is the same stack with a layer of HfO₂, less this stack's.", "check_against_measurements": "This method missed its check: for six elements, differences between mean shifts were 0.32 V off, where 0.25 was allowed and predicting no change gives 0.44. That supports a large change's direction, and not its size. The other quantities are unchecked. No measured shift was compared for Lu. No measured shift was compared for W.", "limits": "There is no silicon channel, gate metal or fixed charge, and the layer was put at the interface by hand. The potentials have no explicit long-range electrostatics. PET-MAD's energies favour large dipoles more than r²SCAN's do, so it probably exaggerates differences between layers. The slab's free faces can set its gap. The melt's height is fixed by an assumed volume for each oxide, which the added thickness mostly repeats.", "note": "This is one small glass. Its step scatters from glass to glass by 0.6 to 1.2 V, depending on the layer, so only the mean of many is a prediction. A state's shares are as the DFT code divides it among the atoms, and another division would give other shares.", "zero_of_the_shifts": "The blank only adds HfO₂ to HfO₂, which should shift nothing, yet its vacuum step lies 0.26 ± 0.05 V from that of the stack with no layer, for an unknown cause. So the zero of these shifts is unsure by about that much, and those from the blank were mostly more negative than the measured ones. This layer's mean shift is negative from the blank and positive from the stack with no layer, so the calculation doesn't show which way it moves a threshold.", "threshold_shift_of_all_cells_V": {"mean": -0.104, "standard_error": 0.07, "cells": 127, "mean_from_the_stack_with_no_layer": 0.164}, "r2SCAN": {"vacuum_step_hafnia_less_silica_eV": -1.917, "slab_gap_eV": 2.65, "highest_filled_state_shares": {"O": 0.92, "Si": 0.03, "Hf": 0.0, "Lu": 0.05, "W": 0.0}, "lowest_empty_state_shares": {"O": 0.4, "Si": 0.02, "Hf": 0.02, "Lu": 0.01, "W": 0.56}, "threshold_shift_V": 0.621, "largest_force_left_eV_per_angstrom": 0.107, "dopants": {"Lu": {"effective_coordination_number": 4.59, "oxygen_bond_angstrom": 2.168, "share_of_its_oxygens_on_Si": 0.64, "share_of_its_oxygens_on_Hf": 0.32}, "W": {"effective_coordination_number": 4.72, "oxygen_bond_angstrom": 1.851, "share_of_its_oxygens_on_Si": 0.4, "share_of_its_oxygens_on_Hf": 0.5}}, "Si_O_Si_bridges": 38, "oxygens_on_one_Si": 20, "O_O_bonds": 0}, "structure_from_the_learned_potentials": {"cell_angstrom": [10.5, 10.5, 29.0], "elements": "O O Si O O O O Si O O O Si O O O Si O Si Si O O O O O O O Si O Si Si O O O Si O O Si O Si O Si O O O O Si O O Si O Si O O O O Si O O Si O O Si Si O O Si Si O Si Si O O O O Hf O O O O O O O O O Hf Hf O Hf Hf O O Hf O Hf O O O Hf O Hf Hf O O O O O O Hf Hf O O O Hf Hf O O Hf O Hf O O Hf O O O Hf O O O O Hf Hf O Hf O O O Hf O O O O Hf Hf O O O Lu W O Lu O W Lu O O O O O Lu Lu O O O O Lu O", "tags": "10001001100001100100101100100110101011111001100111110011100001001111001122121112221222121112211211212121222122111212121122221221111222112111212111111111111111111111111", "positions_angstrom": [[6.454, 8.598, 9.695], [10.329, 9.98, 5.236], [3.38, 1.358, 5.939], [6.757, 5.049, 8.133], [0.681, 9.721, 9.822], [6.169, 8.656, 5.435], [4.841, 9.188, 7.618], [2.772, 8.118, 11.281], [4.176, 7.024, 15.064], [3.032, 5.545, 5.01], [8.821, 7.913, 5.312], [7.364, 7.682, 5.979], [7.902, 3.769, 6.164], [8.819, 7.035, 9.877], [2.78, 5.236, 13.61], [0.332, 0.782, 6.054], [10.494, 8.426, 7.344], [6.281, 4.037, 12.044], [10.331, 9.633, 8.433], [9.469, 2.91, 8.16], [9.947, 9.654, 12.182], [4.723, 3.605, 8.76], [4.861, 6.539, 8.876], [9.048, 1.369, 10.264], [10.488, 4.592, 6.456], [1.016, 7.548, 5.045], [9.821, 2.655, 9.691], [3.54, 8.05, 5.673], [9.413, 3.357, 6.599], [4.964, 8.197, 9.0], [3.081, 2.494, 13.148], [0.295, 0.471, 7.658], [3.325, 1.987, 10.276], [10.304, 8.426, 5.714], [3.825, 8.577, 10.099], [1.853, 0.997, 5.618], [0.738, 10.201, 11.364], [7.269, 10.207, 12.199], [3.652, 3.867, 13.757], [9.52, 3.813, 10.797], [1.875, 2.476, 10.795], [9.912, 2.078, 5.732], [6.963, 6.157, 5.675], [5.882, 4.818, 10.678], [0.84, 4.902, 8.919], [3.625, 4.202, 5.777], [1.872, 6.428, 7.176], [2.179, 9.587, 11.926], [7.942, 8.078, 9.088], [5.582, 1.173, 9.235], [5.484, 4.999, 9.129], [1.073, 1.274, 11.838], [3.558, 1.579, 7.546], [3.666, 2.724, 5.087], [6.673, 2.466, 11.991], [4.291, 2.047, 8.927], [1.549, 3.832, 11.568], [4.324, 0.111, 5.472], [2.386, 6.914, 5.692], [5.187, 4.408, 6.144], [7.48, 7.823, 7.578], [0.8, 0.022, 16.423], [4.714, 9.126, 6.016], [2.556, 3.998, 7.0], [7.588, 5.414, 15.132], [8.508, 9.428, 12.892], [3.055, 6.804, 13.942], [1.562, 7.2, 10.884], [6.7, 4.818, 6.521], [1.29, 4.928, 7.412], [0.905, 2.276, 9.543], [8.743, 9.547, 8.97], [6.546, 5.696, 23.925], [1.296, 8.45, 22.164], [5.072, 5.712, 19.609], [1.288, 5.723, 21.973], [4.7, 9.724, 17.476], [4.868, 0.801, 14.8], [10.492, 1.67, 19.75], [4.8, 8.452, 22.153], [4.799, 0.477, 21.968], [6.547, 0.446, 23.92], [2.204, 7.984, 17.16], [3.044, 5.698, 23.919], [10.049, 9.57, 22.462], [8.295, 1.733, 23.558], [4.333, 2.799, 17.851], [8.295, 6.982, 23.555], [1.33, 0.099, 19.816], [2.666, 1.803, 20.064], [3.354, 4.33, 20.155], [4.796, 1.735, 23.551], [4.795, 3.201, 22.162], [4.511, 2.51, 19.93], [6.195, 4.046, 20.254], [10.046, 8.135, 23.99], [7.45, 5.078, 12.615], [8.49, 0.443, 19.869], [6.544, 8.138, 23.977], [1.161, 3.253, 19.78], [4.796, 6.987, 23.546], [7.321, 8.041, 16.465], [6.544, 2.887, 23.986], [5.419, 1.005, 19.038], [1.292, 3.198, 22.162], [10.043, 5.693, 23.925], [8.302, 8.447, 22.164], [8.193, 6.294, 16.895], [10.042, 4.317, 22.455], [10.043, 2.885, 23.982], [4.137, 5.619, 17.839], [9.966, 4.296, 20.248], [9.54, 2.886, 15.949], [3.043, 4.318, 22.455], [10.116, 9.707, 20.359], [3.05, 8.137, 23.976], [4.954, 9.604, 19.595], [10.05, 0.445, 23.934], [3.009, 4.173, 17.003], [8.823, 4.23, 17.366], [3.044, 2.886, 23.982], [3.049, 9.57, 22.451], [8.302, 0.471, 21.977], [4.797, 5.722, 21.969], [8.398, 9.87, 18.294], [1.294, 1.734, 23.554], [3.051, 0.446, 23.919], [1.514, 0.054, 17.857], [3.817, 3.578, 15.353], [7.006, 5.747, 18.545], [5.159, 1.057, 16.837], [6.546, 4.319, 22.456], [8.293, 3.194, 22.162], [1.293, 6.984, 23.554], [9.96, 0.999, 16.459], [8.577, 2.604, 14.242], [8.294, 5.722, 21.973], [8.171, 4.094, 19.317], [6.754, 9.74, 20.4], [7.898, 2.211, 19.17], [1.292, 0.475, 21.973], [8.422, 10.117, 14.34], [6.553, 9.57, 22.451], [8.364, 9.76, 16.402], [5.12, 4.186, 13.154], [8.193, 7.809, 13.008], [7.044, 0.934, 16.282], [6.932, 1.28, 13.863], [8.529, 6.133, 13.704], [1.628, 7.472, 14.502], [4.353, 7.659, 16.984], [5.004, 7.635, 19.207], [0.873, 7.201, 16.263], [3.052, 0.541, 13.662], [1.401, 3.406, 17.877], [10.029, 6.856, 17.536], [9.599, 6.788, 15.12], [3.072, 9.601, 20.31], [9.981, 5.451, 12.893], [10.398, 3.283, 12.85], [7.214, 0.516, 10.235], [1.803, 0.332, 15.226], [1.62, 5.584, 16.341], [10.447, 9.116, 16.186], [0.493, 3.434, 14.897], [0.023, 5.801, 10.522], [3.569, 7.589, 12.6]]}, "structure_after_r2SCAN": {"cell_angstrom": [10.5, 10.5, 29.0], "elements": "O O Si O O O O Si O O O Si O O O Si O Si Si O O O O O O O Si O Si Si O O O Si O O Si O Si O Si O O O O Si O O Si O Si O O O O Si O O Si O O Si Si O O Si Si O Si Si O O O O Hf O O O O O O O O O Hf Hf O Hf Hf O O Hf O Hf O O O Hf O Hf Hf O O O O O O Hf Hf O O O Hf Hf O O Hf O Hf O O Hf O O O Hf O O O O Hf Hf O Hf O O O Hf O O O O Hf Hf O O O Lu W O Lu O W Lu O O O O O Lu Lu O O O O Lu O", "tags": "10001001100001100100101100100110101011111001100111110011100001001111001122121112221222121112211211212121222122111212121122221221111222112111212111111111111111111111111", "positions_angstrom": [[6.451, 8.565, 9.698], [10.329, 9.98, 5.236], [3.38, 1.358, 5.939], [6.757, 5.049, 8.133], [0.774, 9.637, 9.763], [6.169, 8.656, 5.435], [4.841, 9.188, 7.618], [2.88, 8.044, 11.226], [4.617, 7.008, 14.885], [3.032, 5.545, 5.01], [8.821, 7.913, 5.312], [7.364, 7.682, 5.979], [7.902, 3.769, 6.164], [8.838, 7.091, 9.873], [3.298, 5.116, 13.502], [0.332, 0.782, 6.054], [10.494, 8.426, 7.344], [6.608, 3.969, 11.936], [10.331, 9.633, 8.433], [9.469, 2.91, 8.16], [10.14, 9.567, 12.126], [4.723, 3.605, 8.76], [4.866, 6.514, 8.9], [9.349, 1.321, 10.223], [10.488, 4.592, 6.456], [1.016, 7.548, 5.045], [10.033, 2.654, 9.63], [3.54, 8.05, 5.673], [9.413, 3.357, 6.599], [4.992, 8.181, 8.97], [3.453, 2.357, 13.048], [0.295, 0.471, 7.658], [3.516, 1.799, 10.223], [10.304, 8.426, 5.714], [3.825, 8.586, 10.014], [1.853, 0.997, 5.618], [0.897, 10.143, 11.29], [7.476, 10.149, 12.082], [4.058, 3.692, 13.69], [9.725, 3.781, 10.772], [2.084, 2.378, 10.691], [9.912, 2.078, 5.732], [6.963, 6.157, 5.675], [5.977, 4.769, 10.676], [0.834, 4.899, 8.911], [3.625, 4.202, 5.777], [1.872, 6.428, 7.176], [2.309, 9.498, 11.888], [7.929, 8.113, 9.084], [5.794, 1.23, 9.035], [5.5, 4.985, 9.137], [1.258, 1.208, 11.711], [3.558, 1.579, 7.546], [3.666, 2.724, 5.087], [7.026, 2.4, 11.74], [4.422, 2.01, 8.852], [1.854, 3.71, 11.52], [4.324, 0.111, 5.472], [2.386, 6.914, 5.692], [5.187, 4.408, 6.144], [7.48, 7.823, 7.578], [1.228, -0.069, 16.268], [4.714, 9.126, 6.016], [2.556, 3.998, 7.0], [7.904, 5.352, 15.081], [8.69, 9.342, 12.784], [3.47, 6.701, 13.807], [1.658, 7.117, 10.906], [6.7, 4.818, 6.521], [1.29, 4.928, 7.412], [1.118, 2.318, 9.416], [8.749, 9.573, 8.969], [7.221, 5.609, 23.788], [1.971, 8.363, 22.028], [5.711, 5.658, 19.465], [1.962, 5.636, 21.836], [5.234, 9.667, 17.363], [5.288, 0.691, 14.694], [11.149, 1.566, 19.662], [5.475, 8.365, 22.016], [5.473, 0.39, 21.831], [7.221, 0.359, 23.784], [2.749, 7.889, 16.987], [3.718, 5.611, 23.782], [10.723, 9.483, 22.325], [8.969, 1.646, 23.421], [4.962, 2.784, 17.744], [8.97, 6.895, 23.418], [1.988, -0.002, 19.656], [3.33, 1.695, 19.908], [3.985, 4.245, 20.045], [5.471, 1.648, 23.415], [5.469, 3.114, 22.026], [5.163, 2.448, 19.792], [6.839, 3.96, 20.126], [10.72, 8.048, 23.853], [7.752, 5.026, 12.496], [9.174, 0.36, 19.74], [7.218, 8.051, 23.84], [1.818, 3.154, 19.703], [5.47, 6.9, 23.41], [7.7, 7.964, 16.437], [7.218, 2.8, 23.849], [6.038, 0.937, 18.89], [1.966, 3.111, 22.025], [10.718, 5.606, 23.788], [8.977, 8.36, 22.028], [8.691, 6.228, 16.797], [10.716, 4.23, 22.318], [10.717, 2.798, 23.846], [4.758, 5.59, 17.692], [10.622, 4.205, 20.12], [9.805, 2.759, 15.812], [3.717, 4.231, 22.318], [10.783, 9.604, 20.22], [3.724, 8.05, 23.839], [5.604, 9.532, 19.461], [10.724, 0.358, 23.797], [3.57, 4.148, 16.931], [9.299, 4.176, 17.246], [3.718, 2.8, 23.845], [3.724, 9.483, 22.314], [8.976, 0.384, 21.84], [5.472, 5.635, 21.832], [8.991, 9.827, 18.144], [1.969, 1.647, 23.417], [3.725, 0.359, 23.782], [1.979, -0.025, 17.688], [4.179, 3.387, 15.281], [7.602, 5.714, 18.5], [5.64, 1.017, 16.726], [7.221, 4.232, 22.32], [8.967, 3.107, 22.025], [1.968, 6.897, 23.417], [10.393, 0.904, 16.271], [8.846, 2.545, 14.098], [8.968, 5.634, 21.836], [8.806, 4.037, 19.226], [7.409, 9.675, 20.265], [8.583, 2.151, 19.09], [1.966, 0.388, 21.836], [8.64, 10.043, 14.231], [7.227, 9.483, 22.314], [8.807, 9.67, 16.273], [5.596, 3.885, 13.202], [8.392, 7.732, 12.95], [7.519, 0.917, 16.188], [7.221, 1.238, 13.723], [8.817, 6.07, 13.645], [2.022, 7.297, 14.375], [5.005, 7.602, 16.807], [5.627, 7.571, 19.079], [1.383, 7.106, 16.167], [3.468, 0.394, 13.507], [2.052, 3.306, 17.818], [10.524, 6.799, 17.429], [9.949, 6.705, 15.021], [3.725, 9.511, 20.175], [10.268, 5.414, 12.815], [10.691, 3.237, 12.747], [7.4, 0.698, 10.197], [2.224, 0.227, 15.064], [2.103, 5.475, 16.268], [10.893, 9.016, 16.036], [0.747, 3.367, 14.816], [0.018, 5.859, 10.475], [3.835, 7.522, 12.444]]}, "run_times": ["melt and quench of 2 cells with the learned potential PET-MAD, 64 runs (167 atoms): 3,317 to 6,830 s each on 4 vCPUs (AMD EPYC).", "r²SCAN relaxation, 128 runs (167 atoms): 148 to 882 s each on 16 vCPUs (AMD EPYC, Intel Xeon).", "HSE06 single point, 4 runs (167 atoms): 535 to 853 s each on 16 vCPUs (AMD EPYC, Intel Xeon)."]}